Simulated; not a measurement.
{"formula": "Rb4BiNp3S8", "space_group": "R-3m", "property": "relaxed structure and formation energy", "method": {"name": "r²SCAN+rVV10", "program": "dft", "known_error": "On compounds of Pa to Cm in our tests, with or without rVV10, it missed over 50 measured formation enthalpies by 0.07 to 0.08 eV per atom and 147 volumes by 2.2% on average."}, "notes": ["A learned potential took the relaxation's first steps, and DFT finished it. No distortion of lower symmetry was looked for, except any that an order of spins or orbitals brings, so the crystal may be unstable against one.", "The values with spin–orbit coupling rest on a further run, with no atom moved and the spins started along c. All the others leave it out. With Pa to Cm we haven't tested the coupling's effect on the formation energy against measurement, and it can differ much between functionals and between programs.", "The hull is built from a list of measured and predicted phases of these elements, in the same method. Most of those were relaxed by a learned potential and then loosely by DFT, which in a few left the potential's cell as it was.", "In our tests the cohesive energies of Th to Cm missed by up to 1 eV per atom.", "Without spin–orbit coupling, which lowers free atoms of Tl, Pb, Bi and Po, the cohesive energy is too high.", "A label such as Rb1 counts that element's sites, in the structure's order.", "The formation energy is relative to bcc Rb, rhombohedral Bi, α-Np and orthorhombic S₈.", "Our list of phases has no other structure of this formula, so none was compared.", "A partly filled 5f shell has several states in r²SCAN, and a calculation can end in one that is up to 0.1 eV per atom above the lowest, with another gap and another ranking of the magnetic orders.", "The moments on neptunium are the spins alone, without the orbital moment, which opposes the spin and is usually as large or larger. The real moments on neptunium, and their order, may be quite different, or they may vanish.", "Neptunium has no stable isotope, so this crystal is radioactive.", "Its two gaps alone don't show whether spin–orbit coupling has inverted the bands.", "With spin–orbit coupling a gap in r²SCAN+rVV10 is usually too narrow, unless the bands are inverted, so it needn't be nearer the real one than the gap without.", "r²SCAN+rVV10 can choose the wrong magnetic order, or give one to a crystal that really has none."], "caution": "Some of these results are doubtful; see the notes after them.", "values": {"formation_energy_eV_per_atom": -1.683, "energy_above_hull_meV_per_atom": 0, "cohesive_energy_eV_per_atom": 4.51, "band_gap_eV": 0.73, "density_g_per_cm3": 5.51, "volume_Å3_per_atom": 28.59, "magnetic_order": "ferromagnetic", "kind_of_order_is_decided_in_this_method": false, "net_moment_μB_per_formula_unit": 12.0, "formation_energy_with_spin_orbit_eV_per_atom": -1.623, "band_gap_with_spin_orbit_eV": 0.27, "dimensions_of_bonding": 3, "is_polar": false, "nearest_neighbours_Å": {"Np–S": 2.84, "Bi–S": 2.86, "Rb–S": 3.3}, "neighbours": {"Rb1": "6 S at 3.30 Å [RbS₆ octahedron, angles 77 to 103°]", "Rb2": "6 S (4 at 3.32 and 2 at 3.33 Å) [RbS₆ octahedron, angles 77 to 103°]", "Bi": "6 S at 2.86 Å [BiS₆ octahedron, angles 86 to 94°]", "Np": "6 S at 2.84 Å [NpS₆ octahedron, angles 86 to 94°]", "S1": "3 Np at 2.84 Å and 3 Rb at 3.33 Å", "S2": "2 Np at 2.84 Å, 1 Bi at 2.86 Å and 3 Rb (1 at 3.30 and 2 at 3.32 Å)"}, "lowest_mixture_of_other_formulas": [{"formula": "RbNpS2", "space_group": "R-3m", "share_of_atoms": 0.75, "formation_energy_eV_per_atom": -1.922, "structure_is_from": "Alexandria"}, {"formula": "RbBiS2", "space_group": "R-3m", "share_of_atoms": 0.25, "formation_energy_eV_per_atom": -0.934, "structure_is_from": "the Materials Project"}], "energy_above_that_mixture_meV_per_atom": -7}, "structure": {"cell": {"a": 8.328, "c": 22.848}, "sites": [["Rb", "3a", 0, 0, 0], ["Rb", "9e", 0.5, 0, 0], ["Bi", "3b", 0, 0, 0.5], ["Np", "9d", 0.5, 0, 0.5], ["S", "6c", 0, 0, 0.2325], ["S", "18h", 0.1654, 0.8346, 0.1001]], "relaxed_in": "r²SCAN+rVV10", "before_relaxation": {"source": "a calculated one from the Alexandria database", "space_group": "R-3m", "cell": {"a": 8.306, "c": 23.031}, "sites": [["Rb", "3a", 0, 0, 0], ["Rb", "9e", 0.5, 0, 0], ["Bi", "3b", 0, 0, 0.5], ["Np", "9d", 0.5, 0, 0.5], ["S", "6c", 0, 0, 0.2295], ["S", "18h", 0.1626, 0.8374, 0.1017]]}}, "notes_on_the_results": {"notes": ["Through its 6 S, Bi shares edges with 6 Np. Through its 6 S, Np shares edges with 2 Bi and 4 Np. That count leaves out Rb.", "The magnetic order is undecided, since the lowest states are too close to rank with confidence.", "The gap depends on the order: in r²SCAN+rVV10 and on the same k-points, another state, with opposed spins and no net moment, has a gap that is 0.15 eV wider.", "Whether the band gap is direct is left open, since the calculated cell is nearly 4 copies of a smaller one, whose bands it folds together. r²SCAN puts the filled 5f levels of neptunium too high and the empty ones too low, so the real gap may be much wider than r²SCAN's."]}, "run_times": {"relaxation_and_ground_state": ["The learned potential PET-OMat, first guess at the structure, which DFT may not use (16 atoms): 7 s on 4 vCPUs (Intel Xeon).", "r²SCAN+rVV10 single point (16 atoms, 25 k-points, spin-polarised): 5.1 min on 4 vCPUs (Intel Xeon).", "r²SCAN+rVV10 single point, 9 runs (spin-polarised): from 28 s (16 atoms, 50 k-points, light settings) to 9.7 min (32 atoms, 49 k-points) on 16 vCPUs (Intel Xeon), summing to 32 min.", "r²SCAN+rVV10 relaxation (16 atoms, 50 k-points, spin-polarised, 6 steps): 6.0 min on 16 vCPUs (Intel Xeon).", "r²SCAN+rVV10 single point with band energies, 3 runs (16 atoms, spin-polarised): from 2.6 min (3×3×3 k-mesh, bands at 13 k-points) to 5.9 min (98 k-points, bands at 3 k-points) on 16 vCPUs (Intel Xeon), summing to 14 min.", "r²SCAN+rVV10+SOC single point with band energies, 2 runs (16 atoms, 3×3×3 k-mesh): 12 min (bands at 13 k-points) and 15 min (with a search for the band edges over many further k-points) on 16 vCPUs (Intel Xeon).", "Together these used 21 vCPU-hours."]}}